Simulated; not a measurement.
{"formula": "MgIn12Ga6", "space_group": "R-3", "property": "electric field gradients and quadrupole couplings", "method": {"name": "r²SCAN", "program": "dft", "known_error": "In our tests on 74 crystals, 83 quadrupole couplings of various elements lay typically 10% from the measured ones, and within 25% four times in five, though small ones can be far off."}, "notes": ["The gradients are for atoms at rest. Vzz is the tensor's principal value of largest size. A coupling is the size of eQVzz/h, for the isotope's tabulated quadrupole moment Q (Stone, IAEA, INDC(NDS)-0833, 2021). A site's number counts its element's sites in the structure's order.", "Spin–orbit coupling is left out, which can move the gradients at and beside In. In our tests it moved some heavy elements' by next to nothing, and Bi's in Bi₂Se₃ by over half.", "At Mg, In1 and In2, a coarser mesh of k-points may change the gradient by up to a quarter, or by 0.04 × 10²¹ V/m² where it is small."], "caution": "Some of these results are doubtful; see the notes after them.", "structure": {"cell": {"a": 11.876, "c": 11.605}, "sites": [["Mg", "3a", 0, 0, 0], ["In", "18f", 0.0597, 0.4459, 0.6171], ["In", "18f", 0.0049, 0.8469, 0.2887], ["Ga", "18f", 0.0251, 0.2288, 0.4638]], "relaxed_in": "r²SCAN", "starting_structure": "a calculated one from the Alexandria database"}, "values": {"sites": {"Mg": {"Vzz_1e21_V_per_m2": 2.39, "asymmetry": 0.0, "isotope": "25Mg", "quadrupole_coupling_size_MHz": 11.5, "highest_NQR_line_MHz": 3.45}, "In1": {"Vzz_1e21_V_per_m2": 4.91, "asymmetry": 0.92, "isotope": "115In", "quadrupole_coupling_size_MHz": 91.7, "highest_NQR_line_MHz": 14.2}, "In2": {"Vzz_1e21_V_per_m2": -5.92, "asymmetry": 0.3, "isotope": "115In", "quadrupole_coupling_size_MHz": 110, "highest_NQR_line_MHz": 18.3}, "Ga": {"Vzz_1e21_V_per_m2": 1.94, "asymmetry": 0.59, "Vzz_axis": "at 69° to its shortest bond (to Ga)", "isotope": "69Ga", "quadrupole_coupling_size_MHz": 8.01, "highest_NQR_line_MHz": 4.23}}}, "ground_state": {"method": "r²SCAN", "program": "dft", "energy_above_hull_meV_per_atom": 79, "magnetic_order": "none"}, "notes_on_the_results": {"notes": ["By Löwdin's projections, Ga's p orbital along the axis of Vzz holds 0.63 electrons, and the two across it 0.66 each on average. These counts move charge from anions to cations, so they compare only between sites with like neighbours, and to about 0.03 electron. In our tests an imbalance of under 0.2 electron followed the gradient poorly.", "Where the asymmetry is near 1, Vzz's sign and axis say little.", "The remaining notes are on the crystal's structure and ground state.", "The crystal's relaxation moved far from the starting structure."]}, "run_times": {"this_property": ["r²SCAN single point with electric field gradients, 2 runs (19 atoms): 10 s (250 k-points) and 29 s (432 k-points) on 16 vCPUs.", "r²SCAN single point (19 atoms, 250 k-points): 14 s on 16 vCPUs (AMD EPYC).", "Together these used 14 vCPU-minutes."]}}